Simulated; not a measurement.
{"formula": "Tl3La2USe6", "space_group": "C2/m", "property": "refractive index and optical absorption", "method": {"name": "r²SCAN+rVV10 by independent particles, moved to HSE06's gap, without excitons, local fields, phonons or spin–orbit coupling", "program": "dft", "known_error": "We have no test on magnets, and in our tests on 54 other crystals with direct gaps over 1.2 eV, it missed the refractive index measured below the gap by 3% on average."}, "notes": ["Spin–orbit coupling, which is left out, splits a partly filled f shell, and may change the gap and this spectrum markedly.", "The onsets share the error of HSE06's gap. We have no test on such magnets, and in our tests on four magnetic dioxides of actinides HSE06 missed the measured gap by 0.3 eV on average.", "The remaining notes are on the crystal's structure and ground state.", "A partly filled 5f shell has several states in r²SCAN, and a calculation can end in one that is up to 0.1 eV per atom above the lowest, with another gap and another ranking of the magnetic orders.", "The ground state's moments on uranium are the spins alone, without the orbital moments that spin–orbit coupling brings. The real moments on uranium, and their order, may be quite different, or they may vanish.", "r²SCAN puts the filled 5f levels of uranium too high and the empty ones too low, so the real gap may be much wider than r²SCAN's.", "r²SCAN+rVV10 can choose the wrong magnetic order, or give one to a crystal that really has none."], "caution": "The crystal's structure or ground state is in some doubt; see the notes after the results.", "values": {"refractive_index_at_long_wavelengths": 2.73, "electronic_permittivity": 7.43, "refractive_index_at_589_nm": 2.68, "refractive_index_at_589_nm_by_polarisation": {"at 27° from a": 2.51, "at 27° from b": 2.64, "nearly perpendicular to the ab plane": 2.92}, "birefringence_at_long_wavelengths": 0.121, "birefringence_at_589_nm": 0.408, "abbe_number": null, "onset_of_direct_absorption_at_1_per_μm_eV": 1.61, "onset_above_band_gap_eV": 0.01, "onset_of_direct_absorption_at_10_per_μm_eV": 1.71, "direct_absorption_at_589_nm_per_μm": 10, "efficiency_of_an_ideal_solar_cell_0.5_μm_thick_by_direct_absorption_percent": 29.5}, "structure": {"cell": {"a": 7.524, "b": 13.029, "c": 8.036, "beta": 108.18}, "sites": [["Tl", "2a", 0, 0, 0], ["Tl", "4g", 0, 0.3324, 0], ["La", "4h", 0, 0.1666, 0.5], ["U", "2d", 0, 0.5, 0.5], ["Se", "4i", 0.2449, 0, 0.7151], ["Se", "8j", 0.2345, 0.3366, 0.7131]], "relaxed_in": "r²SCAN+rVV10", "starting_structure": "a calculated one from the Alexandria database"}, "ground_state": {"method": "r²SCAN+rVV10", "program": "dft", "energy_above_hull_meV_per_atom": 19, "magnetic_order": "antiferromagnetic"}, "notes_on_the_results": {"notes": ["Every transition is moved up by 0.75 eV, which makes the least direct gap 1.61 eV, as in HSE06. That is also its band gap, to within 0.02 eV.", "The transition across r²SCAN+rVV10's least direct gap is weak: its Kane energy 2|p|²/m is 0.11 eV, as a mean over polarisations. The first transition at that point whose mean Kane energy is 1 eV or more lies 2.65 eV higher. But absorption is strong just above that gap, so the transition across the least direct gap doesn't describe the edge.", "Some polarisation reaches 1 per μm at 1.61 eV, and at 1.82 eV all of them do, a spread of 0.21 eV. The first polarisation lies at 22° from a and the last perpendicular to the ab plane, 89° apart.", "Up to 9 eV, the mean ε₂, smoothed by 0.1 eV, has peaks of 3.2 at 1.9 eV and 13 at 4.9 eV.", "Light of 589 nm lies above the direct gap, so the index there is the real part of a complex one, which we haven't tested and which can change fast with the wavelength. The mean index doesn't rise from 656 nm to 486, where it is 2.93 and 2.78, so it has no Abbe number.", "Sunlight (AM1.5G) offers 25.6 mA/cm² above the band gap of 1.60 eV, of which a film 500 nm thick on a mirror, with no reflection at its front, absorbs 24.7. With only the radiative loss of a perfect absorber with that gap, a film's efficiency would be 29.5%.", "In a magnet one shift for all transitions is crude, and those within an ion's own shell, which colour many such crystals, are missing. Its magnetic order, with its orbitals, has less symmetry than the given structure, and so adds to any difference between polarisations. Domains, or warmth, would average that part out. With Tl and uranium, spin–orbit coupling could lower the edge by anything from almost nothing to about 1.2 eV, and no value from this spectrum is corrected for that. If p, d or f levels of Tl and uranium form a band edge, spin–orbit coupling mixes them, which can brighten a weak or forbidden transition, though not one that parity forbids, and can shrink the spread between polarisations. r²SCAN+rVV10 misplaces the f levels of La and uranium, so the transitions from or to them are unreliable.", "The remaining notes are on the crystal's structure and ground state.", "The ground state's band edges weren't searched for again with spin–orbit coupling, so its gap with that may be too wide."]}, "run_times": {"this_property": ["HSE06 single point with band energies, 2 runs (24 atoms, 12 k-points, bands at 9 k-points, spin-polarised): 37 to 88 min each on 32 vCPUs.", "PBEsol+U single point, with its SCF unconverged (24 atoms, 4 k-points, spin-polarised): 11 min on 4 vCPUs (AMD EPYC).", "PBEsol+U single point, 2 runs (24 atoms, 4 k-points, spin-polarised): 18 s to 13 min each on 4 vCPUs (AMD EPYC).", "PBEsol+U search for the lowest filling of the orbitals (24 atoms, 4 k-points, spin-polarised, light settings): 9.0 min on 4 vCPUs (AMD EPYC).", "r²SCAN+rVV10 single point with independent-particle optics, with its SCF unconverged, 4 runs (24 atoms, 72 k-points, spin-polarised): from 17 min (1 k-point for the optics, 111 empty bands) to 47 min (202 empty bands) on 16 vCPUs (Intel Xeon), summing to 2.0 h.", "r²SCAN+rVV10 single point with independent-particle optics, 2 runs (24 atoms, 72 k-points, spin-polarised): 40 min (1 k-point for the optics, 111 empty bands) and 1.9 h (202 empty bands, k·p interpolation between the k-points) on 32 vCPUs (Intel Xeon).", "Together these used 183 vCPU-hours."]}}